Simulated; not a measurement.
{"material": "amorphous Hf₈₄Ti₁₀Ta₆ oxide", "family": "amorphous high-κ oxides", "design": {"base": "Hf", "second": "Ti", "second_percent": 10, "third": "Ta", "third_percent": 6, "fourth": null, "fourth_percent": 0, "nitrogen": 0}, "nominal_atomic_percent": {"Hf": 27.72, "O": 67.0, "Ta": 1.98, "Ti": 3.3}, "method": "One cell of this glass, which learned potentials quenched from the melt and DFT then relaxed. One cell's values scatter about the glass's. Springs kept the hot anions from pairing. So fast a quench leaves more disorder than a real glass has, and the composition may really crystallise or unmix. VASP then calculated the cells in r²SCAN+rVV10 at one k-point, without spin. A cell counts as relaxed if no force is over 0.15 eV/Å. A learned potential proposes how the ions follow a strain or a field, and directions in which it slides are pinned. That can leave one cell's modulus a fifth too high. The moduli are Voigt's averages, an upper bound. Neighbours are counted within 1.32 times the cation's usual distance to its three nearest anions, and their means are over the cations. The mean bond length averages each kind of bond's median. The formation energy is from the elements' crystals and molecules, whose runs had their own cutoff and k-meshes, with no correction. The electrons' responses are plain r²SCAN's. The spectrum is of independent electrons on a finer mesh, with the empty bands raised by HSE06's shift. Tauc's line is fitted where α is 30,000 to 200,000 per cm, and no gap is given where it ends well below the cells' lowest transitions. The index is at 633 nm, from ε∞ in a finite field, with that spectrum's dispersion.", "check_against_measurements": {"summary": "Against measurements on dense films and bulk glasses of oxides and oxynitrides, this method's mean error, and its root-mean-square error in a change, were: density 1% low and 5% (45 cases); Young's modulus 18% low and 21% (29 cases); index 1% high and 3% (34 cases); dielectric constant κ 3% low and 37% (76 cases); Tauc gap 13% low and 23% (31 cases, and 1 with no value). Over amorphous materials of all sorts, they were 1% high and 2% for 50 bond lengths, and 1% high and 13% for 53 coordination numbers. No formation energy or thermal conductivity was compared.", "properties": {"density": {"bar": "met", "least_change_taken_as_resolved": "12%"}, "Young's modulus": {"bar": "missed, with an error in a change of 21% (23% among films), against a bar of 11% and 64% for predicting no change", "least_change_taken_as_resolved": "26%"}, "refractive index": {"bar": "missed, with an error in a change of 4.1% among films, against a bar of 3.5% and 19% for predicting no change", "least_change_taken_as_resolved": "7%"}, "dielectric constant κ": {"bar": "missed, with an error in a change of 37% (45% among films), against a bar of 15% and 90% for predicting no change", "least_change_taken_as_resolved": "57%"}, "Tauc gap": {"bar": "missed, with an error in a change of 23%, against a bar of 9% and 39% for predicting no change", "least_change_taken_as_resolved": "26%"}, "mean bond length": {"bar": "missed, with an error in a change of 2.7% among films, against a bar of 2% and 22% for predicting no change", "least_change_taken_as_resolved": "4%"}, "mean coordination number": {"bar": "missed, with an error in a change of 13% (15% among films), against a bar of 10% and 69% for predicting no change", "least_change_taken_as_resolved": "17%"}}}, "atoms_in_the_cell": {"Hf": 28, "O": 67, "Ta": 2, "Ti": 3}, "density_g_per_cm3": 8.862, "youngs_modulus_gpa": 132.35, "mean_coordination": 6.364, "mean_bond_length_angstrom": 2.084, "formation_energy_ev_per_atom": -3.623, "static_dielectric_constant": 19.023, "refractive_index": 2.117, "tauc_gap_ev": 4.796, "bulk_modulus_gpa": 122.822, "shear_modulus_gpa": 50.117, "electronic_dielectric_constant": 4.342, "hse06_gap_between_levels_at_gamma_ev": 4.77, "failures": [], "structure_from_the_learned_potential": {"cubic_cell_side_angstrom": 10.739, "positions_angstrom": {"Hf": [[1.88, 10.677, 8.352], [6.643, 1.965, 5.647], [1.559, 7.888, 4.411], [10.101, 10.127, 10.368], [4.821, 8.682, 2.635], [2.862, 1.716, 10.699], [0.571, 0.256, 2.422], [5.216, 6.54, 0.159], [2.105, 4.087, 3.802], [9.867, 3.067, 4.615], [6.421, 8.539, 5.584], [4.947, 1.229, 8.226], [2.681, 2.536, 6.376], [4.199, 6.272, 6.116], [8.983, 6.561, 10.479], [7.822, 10.513, 7.772], [6.849, 6.678, 8.188], [3.494, 4.493, 8.952], [0.878, 7.584, 7.731], [7.512, 0.587, 2.735], [9.077, 2.5, 10.562], [2.185, 7.86, 0.722], [10.225, 4.654, 7.636], [6.853, 9.395, 0.203], [0.916, 4.981, 10.43], [8.609, 8.443, 3.08], [4.364, 9.031, 8.846], [10.407, 5.766, 2.672]], "O": [[10.432, 7.667, 3.648], [3.564, 4.434, 6.924], [10.062, 1.162, 1.122], [4.705, 2.044, 6.368], [0.708, 9.358, 1.019], [9.81, 4.82, 0.706], [7.041, 3.871, 5.668], [4.387, 6.551, 2.068], [1.394, 5.934, 3.885], [5.93, 10.458, 1.578], [6.806, 9.486, 3.692], [5.099, 5.673, 8.734], [10.579, 6.336, 6.68], [6.586, 10.507, 6.108], [9.474, 10.223, 3.688], [3.571, 3.606, 2.486], [5.805, 1.63, 3.701], [7.41, 3.298, 9.881], [0.335, 3.769, 2.922], [8.647, 5.723, 8.374], [9.16, 4.958, 4.156], [0.157, 6.835, 9.642], [8.446, 9.906, 1.415], [6.536, 5.087, 3.303], [2.4, 8.592, 8.946], [4.099, 8.518, 0.405], [7.127, 6.065, 10.275], [6.429, 7.876, 1.461], [1.313, 0.835, 6.546], [9.292, 0.174, 6.475], [3.901, 5.179, 4.433], [9.53, 3.226, 6.525], [0.562, 8.896, 6.11], [8.264, 1.859, 4.237], [2.979, 2.155, 4.391], [2.654, 8.19, 2.641], [4.789, 7.827, 4.543], [7.599, 8.472, 7.369], [4.764, 2.804, 9.553], [2.433, 7.219, 6.259], [4.968, 7.968, 7.209], [1.181, 6.21, 1.323], [2.372, 3.641, 10.591], [1.186, 3.652, 5.587], [0.247, 1.424, 4.149], [3.647, 0.14, 9.751], [10.394, 3.537, 9.409], [1.301, 9.896, 3.977], [3.957, 10.393, 3.323], [6.915, 1.649, 7.652], [8.671, 8.603, 10.031], [5.465, 4.564, 0.889], [1.093, 0.743, 9.994], [1.508, 5.061, 8.424], [2.762, 2.097, 8.342], [8.802, 0.724, 9.509], [3.794, 10.417, 7.415], [3.119, 6.154, 10.3], [6.339, 6.232, 6.212], [9.025, 7.02, 1.703], [2.235, 1.191, 1.84], [7.839, 7.365, 4.599], [5.97, 7.999, 9.58], [6.119, 10.422, 9.15], [4.615, 1.817, 1.103], [7.476, 2.082, 1.315], [0.122, 9.507, 8.578]], "Ta": [[0.031, 10.609, 5.398], [4.056, 1.435, 2.945]], "Ti": [[7.428, 5.4, 4.787], [6.075, 2.974, 0.288], [4.807, 4.974, 2.769]]}}, "structure_relaxed_by_dft": {"cubic_cell_side_angstrom": 10.72, "positions_angstrom": {"Hf": [[1.834, 10.636, 8.377], [6.64, 1.996, 5.647], [1.606, 7.875, 4.437], [10.048, 10.083, 10.388], [4.809, 8.693, 2.644], [2.86, 1.723, 10.665], [0.598, 0.257, 2.427], [5.221, 6.538, 0.228], [2.151, 4.097, 3.877], [9.888, 3.066, 4.595], [6.409, 8.548, 5.546], [4.942, 1.217, 8.212], [2.651, 2.453, 6.386], [4.245, 6.205, 6.245], [8.92, 6.503, 10.449], [7.812, 10.496, 7.759], [6.833, 6.706, 8.136], [3.476, 4.471, 8.899], [0.88, 7.532, 7.73], [7.533, 0.59, 2.743], [9.046, 2.498, 10.577], [2.195, 7.861, 0.722], [10.184, 4.63, 7.601], [6.826, 9.37, 0.191], [0.875, 4.932, 10.404], [8.626, 8.423, 3.041], [4.33, 9.002, 8.838], [10.437, 5.765, 2.673]], "O": [[10.454, 7.66, 3.63], [3.441, 4.338, 6.875], [10.016, 1.154, 1.168], [4.689, 2.018, 6.369], [0.707, 9.334, 1.03], [9.765, 4.755, 0.717], [6.867, 3.93, 5.576], [4.377, 6.545, 2.109], [1.441, 5.943, 3.882], [5.942, 10.463, 1.563], [6.825, 9.497, 3.667], [5.006, 5.683, 8.345], [10.57, 6.31, 6.641], [6.561, 10.512, 6.105], [9.466, 10.205, 3.67], [3.595, 3.612, 2.531], [5.809, 1.635, 3.701], [7.394, 3.278, 9.85], [0.411, 3.776, 2.933], [8.622, 5.714, 8.337], [9.159, 4.937, 4.111], [0.1, 6.766, 9.616], [8.443, 9.873, 1.388], [6.591, 5.191, 3.211], [2.363, 8.559, 9.006], [4.113, 8.525, 0.445], [7.05, 6.003, 10.185], [6.433, 7.857, 1.472], [1.267, 0.81, 6.577], [9.265, 0.172, 6.453], [3.965, 5.18, 4.486], [9.382, 3.269, 6.474], [0.589, 8.864, 6.122], [8.263, 1.865, 4.239], [2.981, 2.145, 4.402], [2.652, 8.185, 2.634], [4.771, 7.865, 4.53], [7.599, 8.476, 7.345], [4.758, 2.819, 9.512], [2.472, 7.179, 6.302], [4.986, 8.02, 7.179], [1.2, 6.191, 1.278], [2.385, 3.658, 10.573], [1.122, 3.593, 5.606], [0.272, 1.405, 4.149], [3.634, 0.123, 9.752], [10.362, 3.511, 9.367], [1.308, 9.865, 3.982], [3.954, 10.393, 3.329], [6.908, 1.653, 7.65], [8.616, 8.539, 10.014], [5.455, 4.559, 0.902], [1.066, 0.743, 10.016], [1.506, 5.075, 8.426], [2.737, 2.071, 8.37], [8.766, 0.709, 9.525], [3.725, 10.401, 7.42], [3.253, 6.165, 10.243], [6.373, 6.315, 6.144], [9.046, 6.99, 1.678], [2.25, 1.203, 1.835], [7.861, 7.377, 4.567], [5.922, 7.955, 9.568], [6.09, 10.381, 9.124], [4.615, 1.841, 1.089], [7.465, 2.114, 1.329], [0.087, 9.457, 8.598]], "Ta": [[0.031, 10.567, 5.386], [4.057, 1.456, 2.938]], "Ti": [[7.441, 5.431, 4.738], [6.065, 2.978, 0.295], [4.829, 4.988, 2.827]]}}, "run_times": ["melt and quench on the learned potential PET-MAD-S 1.6 (with VASP's single points, to correct its pressure), 6 runs (100 atoms): 5,341 to 12,214 s each on 4 vCPUs (AMD EPYC, Intel Xeon).", "r²SCAN+rVV10 relaxation in VASP, 6 runs (100 atoms): 528 to 2,968 s each on 16 vCPUs (AMD EPYC, Intel Xeon).", "r²SCAN response to a field in VASP, 4 runs (100 atoms): 923 to 1,735 s each on 16 vCPUs (AMD EPYC, Intel Xeon).", "r²SCAN+rVV10 force constants in VASP, 4 runs (100 atoms): 644 to 1,029 s each on 16 vCPUs (AMD EPYC, Intel Xeon).", "r²SCAN+rVV10 elastic constants in VASP, 6 runs (100 atoms): 913 to 1,662 s each on 16 vCPUs (AMD EPYC, Intel Xeon).", "HSE06 levels in VASP, 4 runs (100 atoms): 269 to 381 s each on 16 vCPUs (AMD EPYC, Intel Xeon).", "r²SCAN optical spectrum in VASP, 4 runs (100 atoms): 681 to 1,308 s each on 16 vCPUs (AMD EPYC)."]}